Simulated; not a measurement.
{"material": "amorphous Sn₅₆Zn₄₄ oxide", "nominal_atomic_percent": {"O": 60.94, "Sn": 21.88, "Zn": 17.19}, "how_its_cells_were_made": "The learned potential PET-MAD-S 1.6 cooled 6 melts of about 100 atoms (starting temperature 3200 to 3600 K) at 70 to 80 K/ps, with its pressure corrected to DFT's, to 45% of their starting temperature, and then to 300 K in a few ps. VASP, in r²SCAN+rVV10 without spin, then relaxed each glass's atoms and volume at 0 K. Springs kept the hot anions from pairing. So fast a quench leaves more disorder than a real glass has, and the composition may really crystallise or unmix.", "cell": "Number 4 of 6. One cell's values scatter about the glass's.", "atoms_in_the_cell": {"O": 61, "Sn": 22, "Zn": 17}, "structure": {"method": "A learned potential's quench, last relaxed in r²SCAN+rVV10 by our DFT code.", "cubic_cell_side_angstrom": 10.671, "positions_angstrom": {"O": [[6.95, 5.17, 9.53], [5.66, 3.94, 3.92], [9.9, 0.89, 10.55], [0.63, 7.37, 5.79], [5.99, 9.55, 8.76], [10.41, 7.74, 3.32], [9.53, 4.16, 5.22], [7.78, 9.39, 6.21], [5.5, 1.04, 6.75], [9.24, 1.37, 3.42], [5.14, 8.83, 1.47], [2.24, 10.22, 5.56], [10.66, 1.72, 7.5], [8.47, 3.17, 10.66], [8.76, 6.95, 6.18], [0.65, 9.39, 7.7], [5.24, 9.17, 5.89], [2.49, 7.78, 3.43], [7.41, 9.03, 3.61], [4.7, 7.11, 9.5], [2.75, 2.16, 7.26], [9.08, 3.96, 7.89], [3.22, 9.48, 8.22], [1.1, 2.44, 4.55], [10.63, 8.73, 10.43], [4.0, 5.99, 1.74], [9.4, 6.99, 8.55], [1.8, 0.48, 9.44], [3.68, 7.01, 6.57], [8.49, 3.86, 2.65], [3.39, 0.78, 1.47], [10.04, 9.78, 5.32], [1.67, 6.98, 9.09], [9.21, 9.69, 1.88], [6.48, 0.85, 3.81], [6.89, 6.41, 1.6], [9.43, 6.09, 0.99], [0.69, 3.48, 9.7], [3.7, 1.9, 4.42], [8.75, 9.89, 8.47], [6.4, 7.09, 7.17], [2.81, 3.6, 2.2], [1.49, 5.78, 1.01], [7.0, 4.74, 6.31], [7.08, 0.31, 0.61], [2.67, 8.43, 0.44], [8.15, 6.57, 3.82], [0.58, 2.36, 1.93], [4.26, 9.71, 3.67], [3.43, 4.6, 9.79], [1.53, 4.62, 6.89], [7.63, 1.71, 8.73], [4.51, 4.28, 7.21], [3.22, 5.04, 4.62], [1.45, 10.37, 2.85], [7.83, 8.25, 0.22], [8.1, 1.27, 6.12], [4.91, 2.02, 9.62], [5.42, 6.83, 4.41], [6.21, 3.4, 1.26], [0.51, 5.05, 3.51]], "Sn": [[4.75, 8.3, 7.73], [0.97, 9.01, 4.41], [8.9, 9.85, 10.5], [8.63, 7.69, 2.11], [7.02, 7.75, 5.24], [8.37, 0.01, 4.56], [4.79, 0.36, 5.02], [9.72, 2.4, 9.22], [3.22, 9.47, 2.02], [9.61, 8.57, 7.15], [2.29, 1.75, 3.0], [5.12, 5.07, 5.47], [7.12, 0.12, 7.61], [6.71, 2.07, 10.49], [1.65, 9.08, 9.45], [10.17, 3.2, 3.51], [1.64, 0.48, 7.3], [3.04, 6.42, 10.55], [2.31, 5.69, 2.92], [9.95, 6.2, 4.65], [7.84, 4.83, 0.91], [7.95, 5.75, 7.86]], "Zn": [[5.12, 5.1, 8.93], [10.31, 0.61, 1.84], [10.47, 6.77, 10.2], [10.66, 3.54, 6.7], [4.65, 2.43, 7.73], [3.37, 1.13, 10.22], [2.2, 3.78, 8.51], [5.4, 7.11, 2.45], [4.69, 4.06, 2.24], [1.89, 6.5, 7.09], [1.38, 3.79, 0.73], [6.0, 8.36, 10.41], [6.38, 10.19, 2.25], [7.99, 3.13, 6.3], [7.0, 2.74, 3.25], [3.83, 8.06, 4.91], [2.53, 3.4, 5.58]]}}, "density": {"method": "The volume that VASP's r²SCAN+rVV10 gave after the learned potential's quench.", "known_error": "It was 4% from the measured density (root mean square) in 45 oxide glasses and dense films.", "g_per_cm3": 6.42}, "thermal_conductivity": {"method": "Calculated by the harmonic theory of Allen and Feldman, in r²SCAN+rVV10 without spin, by our plane-wave PAW DFT code. That relaxed the cell's atoms again at its volume, to 0.003 eV/Å, and found its force constants by perturbation theory, at 500 eV and Γ. They were interpolated to 4×4×4 wavevectors, with the long-ranged forces of the Born charges. A mode's diffusivity sums its couplings to the others by the heat flux, and we gave that sum's delta function a Gaussian's standard deviation of 1 meV, which is four spacings of the lower half of the modes. The modes have Bose–Einstein statistics, and the structure is frozen at every temperature. Anharmonicity, the long free paths of sound waves, any electrons' heat and a film's interfaces are left out.", "known_error": "It usually reads low, and it failed its check on films. For about 55 bulk oxide glasses at room temperature, it gave a median 0.8 of the measured value, and 0.65 to 1.1 for eight in ten. About a quarter of those were measured as diffusivities, which we multiplied by our own heat capacities. For 19 oxide and nitride films the median was 0.8 too, but that range was 0.5 to 1.6, and it predicted the changes between one laboratory's films no better than assuming none. In–Zn and In–Ga–Zn oxides read 0.45 to 0.75, and no oxide of Hf or Zr could be checked. Other temperatures are nearly unchecked, and the cold values can be much lower still, as Si₃N₄'s was at 100 K.", "at_300_k_w_per_m_k": 0.859, "along_x_y_and_z_at_300_k_w_per_m_k": [0.87, 0.813, 0.894], "by_temperature_w_per_m_k": {"100 K": 0.473, "150 K": 0.629, "200 K": 0.735, "250 K": 0.808, "300 K": 0.859, "400 K": 0.92, "500 K": 0.953, "600 K": 0.972}}, "dielectric_response": {"method": "Perturbation theory in r²SCAN+rVV10 by our DFT code, on a shifted 2×2×2 mesh, with the ions' part from the harmonic modes at Γ. One soft mode can dominate that part in a cell.", "known_error": "These weren't themselves checked against measurements. In 356 oxide cells both constants were a median 2% above those of a method in VASP, whose static constant erred by about 25% against measured oxides. That one was 1.6 to 1.8 times too high for five of nine films with much La or Zr, and only 0.4 to 0.6 of the four highest measured constants, those of Nb₂O₅, SrTa₂O₆, LaLuO₃ and a bismuth borate.", "electronic_dielectric_constant": 4.37, "static_dielectric_constant": 17.2, "mean_born_charges_e": {"O": -2.09, "Sn": 4.11, "Zn": 2.2}}, "run_times": ["r²SCAN+rVV10 relaxation, perturbation theory with a field and Allen–Feldman sums in our DFT code (100 atoms): 595 s on 16 vCPUs (AMD EPYC)."]}